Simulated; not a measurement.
{"material": "amorphous Si₀.₉Ti₀.₁O₁.₂₂N₀.₅₂ on 4H-SiC", "family": "amorphous insulators on GaN and silicon carbide", "design": {"channel": "4H-SiC", "host": "Si", "guest": "Ti", "share": 0.1, "nitrogen": 0.3}, "what": "band alignment of amorphous Si₀.₉Ti₀.₁O₁.₂₂N₀.₅₂ on 4H-SiC(0001)", "method": "The line-up is the mean of 10 stacks in r²SCAN, and the insulator's edges are the median of 6 vibrating cells in dielectric-dependent PBE0. All were quenched with the learned potential PET-MAD. The channel's edges are HSE06's, with spin–orbit coupling. The code is our DFT code, but for the channel's lattice and spin–orbit shift and the permittivity, which are VASP's. The interfaces are abrupt, with no interlayer. A stack has a gap if r²SCAN gives it over 0.3 eV at its one k-point. The others are averaged in, and the barriers are unsound if they are the majority. The optical permittivity is from r²SCAN in VASP.", "check_against_measurements": {"summary": "Barriers for holes were compared with 18 photoemission values from three groups, mostly of simple oxides on GaN. A change of insulator within one group's values was 0.63 eV off, against 1.03 eV for predicting no change, but among the metal oxides alone it was hardly better than predicting no change. Barriers for electrons failed the same check (1.6 eV off, no better than no change), and oxynitrides, the interface's own dipole and the other properties are unchecked.", "properties": {"barrier for holes": {"bar": "missed, with an error in a change of 0.63 eV, where 0.5 was allowed and predicting no change gives 1.03", "least_change_taken_as_resolved": "0.65 eV"}}, "failed": {"barrier for electrons": "an error in a change of 1.63 eV, against a bar of 0.50 and 1.60 for predicting no change"}}, "known_limit": "Against 12 measured cases on GaN and SiC, ten of this method's conduction edges were within about 0.8 eV, as often high as low. MgO's was about 3 eV too low, and that of an oxide of Al and Ti 1.5 eV too high. So a change in the barrier for electrons between insulators was no better than predicting none.", "caveats": ["By our own rule, a cell is partly crystallised if its cations' strongest Bragg peak is over half a perfect crystal's. Glassy ones have 0.15 to 0.4 of it, and some lie between.", "The hybrid's gaps of these glasses can miss those of real films by about 2 eV either way. Silica's is 9.9 eV against a measured 8.9 (Afanas'ev and Stesmans, 2000), and MgO's barriers on GaN are 2.3 eV for holes and 0.1 for electrons, against a measured 1.2 and 2.8 (Supardan and colleagues, 2019)."], "against_photoemission": "This very pair wasn't compared. In the check's SiO₂ on 4H-SiC, the insulator's conduction edge over the channel's valence edge is 0.13 eV above one group's measured value, and the barrier for holes is 0.88 eV above one group's measured value. Nitrogen moves the valence edge, and this design may miss by another amount.", "percent_of_stacks_with_a_gap": 90.0, "channel_gap_ev": 3.137, "values": {"electron_barrier_ev": 1.868, "hole_barrier_ev": 1.331, "insulator_gap_ev": 6.336, "density_g_cm3": 2.406, "optical_permittivity": 2.715}, "standard_errors_of_sampling": {"electron_barrier_ev": 0.183, "hole_barrier_ev": 0.127, "insulator_gap_ev": 0.247, "density_g_cm3": 0.033, "optical_permittivity": 0.032}, "partly_crystallised_but_counted_with_the_rest": {"stacks": "0 of 10", "cells_of_the_glass": "0 of 6"}, "definitions": "The barrier for holes is the channel's valence edge less the insulator's, and that for electrons is the insulator's conduction edge less the channel's. By our own rule, the glass's valence edge passes over one filled level for every 20 anions, which in oxides usually puts it 0.2 to 0.7 eV under the highest, and with nitrogen can put it further. Its conduction edge passes over up to as many empty levels that are spread over fewer than ten atoms.", "run_times": ["r²SCAN and HSE06 on the channel's crystal in our DFT code (8 atoms): 8 s on 16 vCPUs (Intel Xeon).", "melt, quench and vibrations of the glass with PET-MAD, 6 runs (115 atoms): 1,601 to 1,998 s each on 4 vCPUs (Intel Xeon).", "r²SCAN relaxation of the glass in our DFT code, 6 runs (115 atoms): 264 to 386 s each on 16 vCPUs (Intel Xeon).", "levels of the glass in our DFT code, once with HSE06 and twice with dielectric-dependent PBE0, 6 runs (115 atoms): 275 to 444 s each on 16 vCPUs (Intel Xeon).", "melt and quench of the insulator on the channel with PET-MAD, 10 runs (288 atoms): 692 to 4,522 s each on 16 vCPUs (AMD EPYC, Intel Xeon).", "r²SCAN relaxation of the stack in our DFT code, 10 runs (384 atoms): 198 to 765 s each on 16 vCPUs (Intel Xeon)."]}